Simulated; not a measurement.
{"formula": "YNi3Sn2", "space_group": "P-62m", "property": "Bader charges", "method": {"name": "r²SCAN, with Bader's analysis of the density", "program": "our DFT code", "known_error": "In our tests on over 100 crystals, our DFT code's and VASP's mean charges of an element differed by 0.01 e in the median, and by about 0.3 e at most, in perchlorates, where our DFT code's match a calculation with all the electrons."}, "notes": ["Sites are numbered by element in the order of the structure's list, and are given only where an element's atoms differ by 0.05 e or more.", "A Bader charge is not an oxidation state: in a salt it's usually smaller, and in an alloy it also counts how the atoms share the space.", "Our own script averages the atoms' charges, and gives any maximum of the density on a bond between two like atoms of a non-metal or metalloid to those atoms.", "Electrons between the atoms, as in an electride, count as an atom's unless the density has a maximum there.", "The values leave out spin–orbit coupling."], "values": {"mean_charges_e": {"Y": 1.74, "Ni": -0.53, "Sn": -0.08}, "charges_of_unlike_sites_e": {"Y1": 1.7, "Y2": 1.76, "Ni1": -0.44, "Ni2": -0.57, "Sn1": -0.13, "Sn2": -0.03}, "mean_basin_volumes_Å3": {"Y": 15.8, "Ni": 15.2, "Sn": 21.1}}, "structure": {"cell": {"a": 9.219, "c": 4.221}, "sites": [["Y", "1a", 0, 0, 0], ["Y", "2d", "1/3", "2/3", 0.5], ["Ni", "3g", 0.2917, 0, 0.5], ["Ni", "6j", 0.1659, 0.7911, 0], ["Sn", "3f", 0.468, 0, 0], ["Sn", "3g", 0.7424, 0, 0.5]], "relaxed_in": "r²SCAN", "starting_structure": "a calculated one from the Materials Project"}, "ground_state": {"method": "r²SCAN", "program": "our DFT code", "energy_above_hull_meV_per_atom": 7, "magnetic_order": "none"}, "run_times": {"this_property": ["Our DFT code, r²SCAN single point with Bader charges (18 atoms, 432 k-points): 32 s on 16 vCPUs (AMD EPYC)."]}}